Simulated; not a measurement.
{"material": "amorphous Nb₀.₇Mg₀.₃O₂.₀₅ on 4H-SiC", "family": "amorphous insulators on GaN and silicon carbide", "design": {"channel": "4H-SiC", "host": "Nb", "guest": "Mg", "share": 0.3, "nitrogen": 0}, "what": "one cell of amorphous Nb₀.₇Mg₀.₃O₂.₀₅", "formula": "Mg10Nb24O70", "method": "Quenched from the melt with the learned potential PET-MAD, which also gave the vibrations, and relaxed with its cell in r²SCAN (our DFT code). The gap with vibrations is from one snapshot, so its difference from the gap at rest is noisy. A gap is at Γ. It passes over one filled level for every 20 anions, and up to as many empty ones that are spread over fewer than ten atoms. The number of empty levels that are passed over is 1 in r²SCAN, 1 in HSE06, and in dielectric-dependent PBE0 1 at rest and 0 in the snapshot. So those four gaps may not all end on the same level. With no empty level passed over in each, and the same filled ones, the gaps would be 3.63, 4.67, 5.58 and 5.27 eV. Our DFT code is version 0.2.0, and VASP is version 6.6.1, in our patched build r10. PET-MAD gives forces in two ways, as the gradient of its energy and by a quicker direct prediction, which needn't agree with it. This cell was quenched with the gradient, and the glasses in the method's own check against measurements with the direct forces. The optical permittivity is from r²SCAN in VASP.", "check_against_measurements": {"summary": "Barriers for holes were compared with 18 photoemission values from three groups, mostly of simple oxides on GaN. A change of insulator within one group's values was 0.63 eV off, against 1.03 eV for predicting no change, but among the metal oxides alone it was hardly better than predicting no change. Barriers for electrons failed the same check (1.6 eV off, no better than no change), and oxynitrides, the interface's own dipole and the other properties are unchecked.", "properties": {"barrier for holes": {"bar": "missed, with an error in a change of 0.63 eV, where 0.5 was allowed and predicting no change gives 1.03", "least_change_taken_as_resolved": "0.65 eV"}}, "failed": {"barrier for electrons": "an error in a change of 1.63 eV, against a bar of 0.50 and 1.60 for predicting no change"}}, "known_limit": "Against 12 measured cases on GaN and SiC, ten of this method's conduction edges were within about 0.8 eV, as often high as low. MgO's was about 3 eV too low, and that of an oxide of Al and Ti 1.5 eV too high. So a change in the barrier for electrons between insulators was no better than predicting none.", "caveats": ["By our own rule, a cell is partly crystallised if its cations' strongest Bragg peak is over half a perfect crystal's. Glassy ones have 0.15 to 0.4 of it, and some lie between.", "The hybrid's gaps of these glasses can miss those of real films by about 2 eV either way. Silica's is 9.9 eV against a measured 8.9 (Afanas'ev and Stesmans, 2000), and MgO's barriers on GaN are 2.3 eV for holes and 0.1 for electrons, against a measured 1.2 and 2.8 (Supardan and colleagues, 2019)."], "quench_ps": 14.7, "partly_crystallised": false, "density_g_cm3": 3.7, "optical_permittivity_zz": 3.751, "gap_ev": {"r2scan": 3.691, "hse06": 4.737, "dielectric_dependent_pbe0": 5.658, "dielectric_dependent_pbe0_with_vibrations": 5.274}, "cations": {"Mg": {"anions_around": 5.0, "median_bond_angstrom": 2.049}, "Nb": {"anions_around": 5.167, "median_bond_angstrom": 1.941}}, "largest_force_left_ev_angstrom": 0.058, "structure_from_learned_potential": {"lattice_angstrom": [[11.726, 0.0, 0.0], [0.0, 11.726, 0.0], [0.0, 0.0, 11.726]], "sites_fractional": [["O", 0.7164, 0.0566, 0.6337], ["O", 0.6691, 0.8075, 0.8159], ["Nb", 0.8139, 0.8112, 0.8689], ["O", 0.8794, 0.4951, 0.1181], ["Mg", 0.5009, 0.8601, 0.8014], ["O", 0.2023, 0.9711, 0.2716], ["O", 0.627, 0.2617, 0.611], ["O", 0.3414, 0.5843, 0.1033], ["Nb", 0.4233, 0.8881, 0.5325], ["O", 0.5702, 0.179, 0.2483], ["O", 0.175, 0.6288, 0.6761], ["O", 0.0943, 0.603, 0.8873], ["Nb", 0.3006, 0.6144, 0.3501], ["O", 0.1211, 0.1128, 0.097], ["O", 0.1049, 0.8594, 0.5737], ["Nb", 0.5565, 0.1279, 0.6598], ["Nb", 0.9119, 0.7351, 0.4004], ["O", 0.4503, 0.6134, 0.3041], ["Nb", 0.246, 0.449, 0.1183], ["O", 0.9806, 0.915, 0.1009], ["Nb", 0.988, 0.5742, 0.0111], ["O", 0.7377, 0.057, 0.3961], ["Mg", 0.3937, 0.5916, 0.9306], ["Mg", 0.5781, 0.381, 0.9235], ["O", 0.3418, 0.7492, 0.4809], ["Nb", 0.8402, 0.0046, 0.5317], ["O", 0.3697, 0.1001, 0.0953], ["O", 0.2799, 0.2926, 0.1373], ["O", 0.5296, 0.9535, 0.9581], ["O", 0.2336, 0.4866, 0.2778], ["O", 0.97, 0.6743, 0.5468], ["O", 0.1421, 0.8352, 0.788], ["O", 0.821, 0.7134, 0.2656], ["Mg", 0.0876, 0.9891, 0.7087], ["O", 0.5298, 0.5229, 0.9976], ["O", 0.3757, 0.7535, 0.8951], ["Nb", 0.0572, 0.7396, 0.6634], ["Mg", 0.1869, 0.8676, 0.4165], ["O", 0.3573, 0.1888, 0.313], ["O", 0.2743, 0.4611, 0.9399], ["O", 0.919, 0.7674, 0.7528], ["Mg", 0.2443, 0.228, 0.7108], ["Mg", 0.8811, 0.7804, 0.1216], ["O", 0.311, 0.2022, 0.8671], ["Nb", 0.8094, 0.5225, 0.2546], ["O", 0.9583, 0.0879, 0.4631], ["O", 0.0272, 0.8168, 0.3421], ["Nb", 0.0778, 0.203, 0.4936], ["O", 0.8277, 0.8526, 0.4831], ["O", 0.0852, 0.0331, 0.8747], ["O", 0.4158, 0.7778, 0.6712], ["O", 0.2881, 0.5469, 0.4987], ["Nb", 0.5979, 0.4257, 0.6117], ["Nb", 0.0049, 0.0417, 0.0068], ["O", 0.99, 0.3246, 0.5149], ["O", 0.3038, 0.976, 0.4972], ["O", 0.5788, 0.4262, 0.7639], ["O", 0.5049, 0.9666, 0.6565], ["O", 0.0289, 0.6844, 0.1181], ["Nb", 0.1977, 0.5047, 0.8041], ["O", 0.5421, 0.1401, 0.8164], ["O", 0.8371, 0.2344, 0.7915], ["O", 0.5141, 0.1202, 0.4726], ["Nb", 0.5939, 0.048, 0.3472], ["Nb", 0.5115, 0.5735, 0.1498], ["O", 0.2077, 0.862, 0.0428], ["O", 0.7247, 0.3457, 0.9805], ["O", 0.5938, 0.9582, 0.2065], ["O", 0.9136, 0.5639, 0.3802], ["O", 0.7441, 0.8418, 0.0434], ["Nb", 0.8609, 0.3049, 0.927], ["O", 0.9238, 0.9958, 0.6656], ["Mg", 0.1213, 0.8208, 0.1809], ["Mg", 0.8211, 0.075, 0.771], ["O", 0.5083, 0.5706, 0.5848], ["Nb", 0.4139, 0.116, 0.9349], ["O", 0.3982, 0.1915, 0.6363], ["Nb", 0.3676, 0.6295, 0.615], ["O", 0.4987, 0.2523, 0.0098], ["O", 0.5233, 0.7343, 0.1048], ["O", 0.1231, 0.1861, 0.3308], ["Nb", 0.2172, 0.1167, 0.2241], ["O", 0.8682, 0.6856, 0.9639], ["O", 0.4728, 0.3671, 0.4858], ["Nb", 0.5944, 0.8725, 0.0758], ["O", 0.2216, 0.7383, 0.2969], ["O", 0.7389, 0.4709, 0.5733], ["O", 0.3443, 0.9824, 0.8517], ["O", 0.3545, 0.5532, 0.7623], ["O", 0.2361, 0.2763, 0.5044], ["O", 0.9114, 0.1736, 0.0155], ["O", 0.5332, 0.9056, 0.4168], ["Mg", 0.869, 0.4301, 0.479], ["O", 0.0973, 0.463, 0.0845], ["O", 0.1633, 0.3727, 0.738], ["Nb", 0.3874, 0.2403, 0.4738], ["O", 0.8571, 0.9645, 0.8922], ["O", 0.7897, 0.3922, 0.3307], ["O", 0.4697, 0.4043, 0.1897], ["Nb", 0.4503, 0.2512, 0.1658], ["O", 0.6563, 0.5573, 0.2117], ["O", 0.9477, 0.4366, 0.9085], ["Nb", 0.2561, 0.8569, 0.8992], ["O", 0.1249, 0.1345, 0.6337]]}, "structure_after_r2scan": {"lattice_angstrom": [[11.881, -0.068, 0.074], [-0.068, 11.685, 0.169], [0.074, 0.169, 11.617]], "sites_fractional": [["O", 0.7159, 0.0585, 0.6322], ["O", 0.6707, 0.8086, 0.8149], ["Nb", 0.8129, 0.8119, 0.8693], ["O", 0.8787, 0.4932, 0.1252], ["Mg", 0.5042, 0.8575, 0.8002], ["O", 0.2046, 0.9693, 0.2721], ["O", 0.6282, 0.2666, 0.6068], ["O", 0.3429, 0.5814, 0.1048], ["Nb", 0.4223, 0.8913, 0.5324], ["O", 0.5711, 0.1801, 0.2432], ["O", 0.1804, 0.6295, 0.6749], ["O", 0.0873, 0.6, 0.8803], ["Nb", 0.2984, 0.611, 0.3468], ["O", 0.1221, 0.1117, 0.0953], ["O", 0.1019, 0.8596, 0.575], ["Nb", 0.5617, 0.1287, 0.655], ["Nb", 0.9129, 0.7316, 0.4066], ["O", 0.4482, 0.6128, 0.3035], ["Nb", 0.2433, 0.4487, 0.1188], ["O", 0.9796, 0.9124, 0.1033], ["Nb", 0.9847, 0.5723, 0.0127], ["O", 0.7404, 0.0591, 0.3952], ["Mg", 0.3921, 0.59, 0.9306], ["Mg", 0.5795, 0.3871, 0.9232], ["O", 0.3384, 0.7537, 0.4802], ["Nb", 0.843, 0.0053, 0.5288], ["O", 0.3687, 0.1012, 0.0954], ["O", 0.2807, 0.2935, 0.1373], ["O", 0.5307, 0.9537, 0.956], ["O", 0.2297, 0.483, 0.2803], ["O", 0.9755, 0.6702, 0.5524], ["O", 0.1454, 0.8356, 0.7881], ["O", 0.8228, 0.711, 0.2708], ["Mg", 0.0815, 0.9876, 0.7091], ["O", 0.5298, 0.5278, 0.9965], ["O", 0.3756, 0.7536, 0.8958], ["Nb", 0.059, 0.7375, 0.6692], ["Mg", 0.1914, 0.8639, 0.4183], ["O", 0.36, 0.1859, 0.3111], ["O", 0.2704, 0.4634, 0.9415], ["O", 0.9221, 0.7719, 0.7546], ["Mg", 0.246, 0.2285, 0.7035], ["Mg", 0.8804, 0.7772, 0.1222], ["O", 0.3141, 0.205, 0.8612], ["Nb", 0.8066, 0.5223, 0.2615], ["O", 0.9635, 0.0855, 0.459], ["O", 0.0279, 0.812, 0.3437], ["Nb", 0.0816, 0.2036, 0.4899], ["O", 0.8323, 0.852, 0.4866], ["O", 0.0804, 0.034, 0.8736], ["O", 0.4172, 0.777, 0.6701], ["O", 0.2881, 0.5464, 0.4987], ["Nb", 0.5958, 0.4308, 0.6073], ["Nb", 0.005, 0.0423, 0.009], ["O", 0.9912, 0.3211, 0.5136], ["O", 0.3043, 0.979, 0.4983], ["O", 0.5735, 0.4276, 0.7605], ["O", 0.5027, 0.9676, 0.6565], ["O", 0.0276, 0.6828, 0.1163], ["Nb", 0.196, 0.5043, 0.8027], ["O", 0.5423, 0.1414, 0.8131], ["O", 0.8313, 0.2368, 0.7952], ["O", 0.519, 0.1229, 0.4701], ["Nb", 0.5985, 0.0494, 0.3455], ["Nb", 0.5136, 0.5728, 0.1517], ["O", 0.2058, 0.8605, 0.0436], ["O", 0.7198, 0.3437, 0.9863], ["O", 0.6016, 0.9612, 0.2044], ["O", 0.9097, 0.5608, 0.388], ["O", 0.7437, 0.8378, 0.0431], ["Nb", 0.8543, 0.3022, 0.9327], ["O", 0.92, 0.0007, 0.666], ["Mg", 0.1178, 0.8179, 0.1826], ["Mg", 0.8175, 0.0776, 0.7708], ["O", 0.5064, 0.574, 0.5785], ["Nb", 0.4145, 0.1193, 0.9308], ["O", 0.4013, 0.1907, 0.633], ["Nb", 0.3675, 0.6305, 0.6126], ["O", 0.4962, 0.2559, 0.0055], ["O", 0.5234, 0.7364, 0.107], ["O", 0.1303, 0.1863, 0.3281], ["Nb", 0.2211, 0.1153, 0.2197], ["O", 0.8678, 0.6842, 0.9653], ["O", 0.4744, 0.3688, 0.481], ["Nb", 0.5968, 0.8743, 0.0754], ["O", 0.2196, 0.7354, 0.2961], ["O", 0.7369, 0.4784, 0.5744], ["O", 0.3428, 0.9858, 0.8555], ["O", 0.354, 0.5518, 0.7618], ["O", 0.2394, 0.2754, 0.5025], ["O", 0.9082, 0.1696, 0.0197], ["O", 0.533, 0.908, 0.4149], ["Mg", 0.867, 0.4249, 0.4873], ["O", 0.0962, 0.4636, 0.0853], ["O", 0.1656, 0.3721, 0.7376], ["Nb", 0.3898, 0.2409, 0.4711], ["O", 0.8565, 0.9641, 0.8927], ["O", 0.7848, 0.3909, 0.3409], ["O", 0.4721, 0.4032, 0.1916], ["Nb", 0.451, 0.251, 0.1642], ["O", 0.6565, 0.5579, 0.2124], ["O", 0.9419, 0.4339, 0.914], ["Nb", 0.2572, 0.8559, 0.8997], ["O", 0.1249, 0.1332, 0.6315]]}, "run_times": ["r²SCAN and HSE06 on the channel's crystal in our DFT code (8 atoms): 8 s on 16 vCPUs (Intel Xeon).", "melt and quench of the insulator on the channel with PET-MAD, 10 runs (275 atoms): 616 to 1,737 s each on 16 vCPUs (AMD EPYC, Intel Xeon).", "r²SCAN relaxation of the stack in our DFT code, 10 runs (371 atoms): 213 to 599 s each on 16 vCPUs (AMD EPYC, Intel Xeon).", "melt, quench and vibrations of the glass with PET-MAD, on its energy's gradient, 6 runs (104 atoms): 3,598 to 3,818 s each on 4 vCPUs (AMD EPYC).", "r²SCAN relaxation of the glass in our DFT code, 6 runs (104 atoms): 143 to 731 s each on 16 vCPUs (AMD EPYC, Intel Xeon).", "levels of the glass in our DFT code, once with HSE06 and twice with dielectric-dependent PBE0, 6 runs (104 atoms): 203 to 387 s each on 16 vCPUs (AMD EPYC, Intel Xeon)."]}